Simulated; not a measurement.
{"formula": "Ba4AuP2", "space_group": "Imma", "property": "electric field gradients and quadrupole couplings", "method": {"name": "r²SCAN+rVV10", "program": "dft", "known_error": "In our tests on 74 crystals, none a known magnet or with a U, 83 quadrupole couplings lay typically 10% from the measured ones, but small ones can be far off, and in four salts with nearly degenerate d orbitals Fe's Mössbauer splittings were mostly 1.6 to 3 times too large."}, "notes": ["The gradients are for atoms at rest. Vzz is the tensor's principal value of largest size. A coupling is the size of eQVzz/h, for the isotope's tabulated quadrupole moment Q (Stone, IAEA, INDC(NDS)-0833, 2021). A site's number counts its element's sites in the structure's order. The gradients are calculated with harder PAW data than usual, which can change the gradients at elements other than Au by about a tenth.", "Spin–orbit coupling is left out, which can move the gradients at and beside Au. In our tests it moved some heavy elements' by next to nothing, and Bi's in Bi₂Se₃ by over half.", "The gradients are those of the magnetic state, whose order, uneven filling of the orbitals or slight distortion can give a site a gradient or an asymmetry that the structure's symmetry forbids. Where it makes a site's atoms differ, the largest is given. An NQR line leaves out the hyperfine field of that order, which would split it.", "The remaining notes are on the crystal's structure and ground state.", "r²SCAN+rVV10 can give a metal moments that are too large, or that the real one lacks, and can choose the wrong order."], "caution": "The crystal's structure or ground state is in some doubt; see the notes after the results.", "structure": {"cell": {"a": 9.307, "b": 9.397, "c": 13.173}, "sites": [["Ba", "8h", 0, 0.0223, 0.2588], ["Ba", "8i", 0.2332, 0.25, 0.4906], ["Au", "4a", 0, 0, 0], ["P", "4b", 0, 0, 0.5], ["P", "4c", 0.25, 0.25, 0.25]], "relaxed_in": "r²SCAN+rVV10", "starting_structure": "a calculated one from the Alexandria database"}, "values": {"sites": {"Ba1": {"Vzz_1e21_V_per_m2": -4.52, "asymmetry": 0.59, "isotope": "137Ba", "quadrupole_coupling_size_MHz": 25.8, "highest_NQR_line_MHz": 13.6}, "Ba2": {"Vzz_1e21_V_per_m2": 4.64, "asymmetry": 0.59, "isotope": "137Ba", "quadrupole_coupling_size_MHz": 26.5, "highest_NQR_line_MHz": 14.0}, "P1": {"Vzz_1e21_V_per_m2": -0.9, "asymmetry": 0.24}, "P2": {"Vzz_1e21_V_per_m2": -0.87, "asymmetry": 0.09}}}, "ground_state": {"method": "r²SCAN+rVV10", "program": "dft", "energy_above_hull_meV_per_atom": 90, "magnetic_order": "ferromagnetic", "kind_of_order_is_decided_in_this_method": false}, "notes_on_the_results": {"notes": ["Among the atoms of Au, Vzz lies along 2 different directions.", "By Löwdin's projections, Au's d orbitals hold 9.79 electrons, and dxy + dx²−y² − (dxz + dyz)/2 − dz² is 0.00, with z along the axis of Vzz. These counts move charge from anions to cations, so they compare only between sites with like neighbours, and to about 0.03 electron. A positive imbalance makes Vzz more positive, but uneven p orbitals, which aren't counted, often outweigh it.", "At Ba1, Ba2, P1 and P2, a coarser mesh of k-points may change the gradient by up to a quarter, or by 0.04 × 10²¹ V/m² where it is small.", "The remaining notes are on the crystal's structure and ground state.", "The magnetic order is undecided, since a rougher run with opposed spins, which are slight within the atomic spheres, ended near or below parallel spins and wasn't followed up."]}, "run_times": {"this_property": ["r²SCAN+rVV10 single point with electric field gradients, 2 runs (14 atoms, spin-polarised, 800 eV cutoff): 3.1 min (180 k-points) and 5.1 min (7×7×7 k-mesh) on 16 vCPUs (AMD EPYC).", "r²SCAN+rVV10 single point (14 atoms, 180 k-points, spin-polarised): 96 s on 16 vCPUs (AMD EPYC).", "Together these used 2.6 vCPU-hours."]}}